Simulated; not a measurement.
{"formula": "Rb2PdH4", "space_group": "P4_2/mnm", "property": "relaxed structure and formation energy", "method": {"name": "r²SCAN", "program": "dft", "known_error": "On compounds other than oxides and halides in our tests, it missed measured formation enthalpies by 0.06 eV per atom and volumes by 1.6% on average. Its competing phases and elements may have used one too. Put on one zero, their energies agreed within 0.13 meV per atom in nine of ten, but about one magnetic run in fifty ended in another state."}, "notes": ["A learned potential took the relaxation's first steps, and DFT finished it. No distortion of lower symmetry was looked for, except any that an order of spins or orbitals brings, so the crystal may be unstable against one.", "The hull is built from a list of measured and predicted phases of these elements, in the same method. Most of those were relaxed by a learned potential and then loosely by DFT, which in a few left the potential's cell as it was.", "In our tests the cohesive energies of 22 transition metals missed by 0.4 eV per atom on average, and a compound carries its elements' errors in proportion.", "The formation energy leaves out zero-point energy, which matters with so much hydrogen.", "A label such as H1 counts that element's sites, in the structure's order.", "The formation energy is relative to bcc Rb, fcc Pd (ferromagnetic in r²SCAN, unlike the real metal; the moments lower it by about 10 meV per atom) and H₂ molecules.", "The gap in r²SCAN is typically 20 to 30% too narrow, by our tests."], "structure": {"cell": {"a": 5.867, "c": 8.57}, "sites": [["Rb", "4d", 0, 0.5, 0.25], ["Pd", "2a", 0, 0, 0], ["H", "4e", 0, 0, 0.1921], ["H", "4f", 0.1987, 0.1987, 0]], "relaxed_in": "r²SCAN", "before_relaxation": {"source": "a measured one, of the deuterated compound, from the Crystallography Open Database", "space_group": "P4_2/mnm", "cell": {"a": 5.827, "c": 8.495}, "sites": [["Rb", "4d", 0, 0.5, 0.25], ["Pd", "2a", 0, 0, 0], ["H", "4e", 0, 0, 0.1971], ["H", "4f", 0.2023, 0.2023, 0]]}}, "values": {"formation_energy_eV_per_atom": -0.344, "energy_above_hull_meV_per_atom": 0, "cohesive_energy_eV_per_atom": 2.48, "band_gap_eV": 3.31, "gap_is_direct": true, "least_direct_gap_eV": 3.31, "density_g_per_cm3": 3.17, "volume_Å3_per_atom": 21.07, "magnetic_order": "none", "dimensions_of_bonding": 3, "is_polar": false, "nearest_neighbours_Å": {"Pd–H": 1.65, "Rb–H": 2.98}, "neighbours": {"Rb": "8 H (4 at 2.98 and 4 at 3.01 Å)", "Pd": "4 H at 1.65 Å [PdH₄ square]", "H1": "1 Pd at 1.65 Å and 4 Rb at 2.98 Å", "H2": "1 Pd at 1.65 Å and 4 Rb at 3.01 Å"}, "shortest_distances_of_other_pairs_Å": {"Rb–Pd": 3.63}, "lowest_mixture_of_other_formulas": [{"formula": "Rb3PdH5", "space_group": "P4/mbm", "share_of_atoms": 0.514, "formation_energy_eV_per_atom": -0.326, "structure_is_from": "the Materials Project"}, {"formula": "Rb2PdH6", "space_group": "Fm-3m", "share_of_atoms": 0.257, "formation_energy_eV_per_atom": -0.285, "structure_is_by_analogy": true}, {"formula": "RbPdH2", "space_group": "Cmcm", "share_of_atoms": 0.229, "formation_energy_eV_per_atom": -0.306, "structure_is_by_analogy": true}], "energy_above_that_mixture_meV_per_atom": -33}, "measured": ["Measured at an unlisted temperature: a = 5.827 Å and c = 8.495 Å (Bronger and Auffermann, Journal of Alloys and Compounds 187, 87, 1992; COD 1539873). That crystal had deuterium in place of hydrogen. The relaxed volume is 2.3% larger. In the measured cell, the relaxed fractional coordinates put every atom within 0.05 Å of its measured place.", "Measured: volume 20.60 Å³/atom (diffraction)."], "notes_on_the_results": {"notes": ["Another structure of this formula, one built by analogy with a form of K₂PdH₄, in space group I4/mmm, lies 1 meV per atom above the crystal, which counts as a tie, and has nearly the same volume.", "The relaxed crystal is itself among the listed phases, one from the Materials Project, and the Materials Project or the COD lists a sample in its space group.", "No moments survive from a start with parallel spins.", "The band gap is direct, at Γ. The valence bands are as high at A, to within 0.01 eV."]}, "run_times": {"relaxation_and_ground_state": ["r²SCAN single point, 2 runs (14 atoms): 10 s (36 k-points, spin-polarised) and 12 s (150 k-points) on 4 vCPUs (AMD EPYC).", "r²SCAN relaxation (14 atoms, 36 k-points, 4 steps): 9 s on 4 vCPUs (AMD EPYC).", "r²SCAN single point with band energies (14 atoms, 36 k-points, bands at 64 k-points): 9 s on 16 vCPUs (AMD EPYC).", "r²SCAN single point with band energies (14 atoms, 36 k-points, bands at 22 k-points): 10 s on 4 vCPUs (AMD EPYC).", "Together these used 5.1 vCPU-minutes."]}}